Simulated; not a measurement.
{"formula": "Ti2Co6C", "space_group": "Fm-3m", "property": "plasma frequency and Fermi velocity", "method": {"name": "r²SCAN", "program": "The DFT code and BoltzTraP2 26.3.1", "known_error": "In our tests on 28 metals, its plasma frequencies missed the measured ones by 13% in the median and were mostly too high, most of all in the magnets Fe and FeSn, at 1.7 and 2.6 times the measured."}, "notes": ["BoltzTraP2 interpolated the bands from 84 irreducible k-points. The sums over the Fermi surface are at 300 K, without spin–orbit coupling. The plasma frequency is Drude's, unscreened. All electrons are taken to have one mean free path λ, which isn't calculated. Correlations that make electrons heavier are left out.", "These are the figures of the magnetic order that is given, and can change much with that order.", "The remaining notes are on the crystal's structure and ground state.", "r²SCAN puts the magnetic metals Cr, Fe and Co too low in energy beside many of their compounds, so one that has been made can seem unstable, most of all where that element is among its competing phases.", "r²SCAN can give a metal moments that are too large, or that the real one lacks, and can choose the wrong order."], "values": {"plasma_frequency_eV": 2.19, "rms_fermi_velocity_1e5_m_per_s": 2.74, "resistivity_times_mean_free_path_1e-16_ohm_m2": 28.4, "spin_polarisation_of_current_percent": -81}, "structure": {"cell": {"a": 7.241}, "sites": [["Ti", "8c", 0.25, 0.25, 0.25], ["Co", "24e", 0.2566, 0, 0], ["C", "4a", 0, 0, 0]], "relaxed_in": "r²SCAN", "starting_structure": "a calculated one, made by putting other elements into a structure from the Materials Project or the Crystallography Open Database and relaxing it with the learned potential PET-OMat"}, "ground_state": {"method": "r²SCAN", "program": "dft", "energy_above_hull_meV_per_atom": 106, "magnetic_order": "ferrimagnetic"}, "notes_on_the_results": {"notes": ["The mean plasma frequency is 0.68 eV for the majority spin and 2.09 eV for the minority spin, which add in squares. In these sums the two spins have 0.02 and 0.24 states per eV and atom, with root-mean-square velocities of 3.25 and 2.70 × 10⁵ m/s. With one relaxation time, the current's spin polarisation is 81%, in favour of the minority spin."]}, "run_times": {"this_property": ["r²SCAN single point with band energies (9 atoms, 1,024 k-points, bands at 35 k-points, spin-polarised): 13 s on 4 vCPUs (AMD EPYC).", "r²SCAN single point with band energies, 2 runs (9 atoms, 1,024 k-points, spin-polarised): 10 s (bands at 84 k-points) and 19 s (bands at 320 k-points) on 16 vCPUs (AMD EPYC).", "BoltzTraP2, band interpolation and Boltzmann transport, 2 runs (9 atoms, 16 bands): 7 s (35 irreducible k-points) and 8 s (84 irreducible k-points) on 4 vCPUs (AMD EPYC).", "Together these used 9.6 vCPU-minutes."]}}